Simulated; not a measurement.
{"series": "Interstitial H at the 30° Shockley partial in diamond-cubic elements", "what_changes": "the host", "about": "These values are gathered from the members' own records, and the series may have further members that aren't given here. A pair of members is compared in the methods that have both. The methods disagree on it if two put it in opposite orders, each by more than any stated margin, and it's otherwise too close to tell if one is within that margin. Signs are counted likewise. A percentage is null where the mean size is within the margin. Agreement between methods doesn't show that they're right.", "quantities": [{"quantity": "the binding energy at the best place found, with the Fermi level at mid-gap unless a note says otherwise, in eV (positive for attraction)", "methods_and_checks": ["Plane-wave PAW DFT, on periodic arrays of dislocations 1 to 4 nm apart. r²SCAN relaxed the structures, and the other methods are single points. This kind of calculation missed its small check against measurements. In Si, r²SCAN binds neutral O 44% and neutral B 90% more strongly than measured, and neutral Au 53% more weakly, though measurements average over sites. A weaker check of sites, mostly against images of nitride alloys, passed with 9 of 10: in eight cases in GaN, AlN and diamond (four from one experiment) r²SCAN puts the solute on the observed side of the core, as its size alone would, and in GaN it picks the dislocation that gathers more Al, but not the one that gathers more Mg. Binding energies in other hosts, and the charge levels, are unchecked."], "members": [{"member": "diamond", "note": "Its record lists doubts.", "r²SCAN": 3.1, "HSE06": 3.07, "dielectric-dependent r²SCAN hybrid": 3.17}, {"member": "Si", "note": "Its charge is +1 at the core and +1 in the perfect crystal.", "r²SCAN": 0.64, "HSE06": 0.58, "dielectric-dependent r²SCAN hybrid": 0.63}, {"member": "Ge", "note": "Its charge is −1 at the core and +1 in the perfect crystal. Its record lists doubts.", "r²SCAN": 0.66, "HSE06": 0.7, "dielectric-dependent r²SCAN hybrid": 0.68}], "agreement": {"margin": 0.03, "all methods": {"on_each_member's_sign": {"agree": 3, "disagree": 0}, "on_each_pair's_order": {"agree": 2, "disagree": 0, "too_close_to_tell": 1}}, "HSE06 against r²SCAN": {"on_each_member's_sign": {"agree": 3, "disagree": 0}, "on_each_pair's_order": {"agree": 2, "disagree": 0, "too_close_to_tell": 1}, "mean_difference": -0.0167, "mean_absolute_difference_as_percent_of_the_mean_size": 3.0, "mean_absolute_difference_in_changes_between_members_as_percent_of_their_mean_size": 4.1}, "dielectric-dependent r²SCAN hybrid against r²SCAN": {"on_each_member's_sign": {"agree": 3, "disagree": 0}, "on_each_pair's_order": {"agree": 2, "disagree": 0, "too_close_to_tell": 1}, "mean_difference": 0.0267, "mean_absolute_difference_as_percent_of_the_mean_size": 2.3, "mean_absolute_difference_in_changes_between_members_as_percent_of_their_mean_size": 3.3}}}]}